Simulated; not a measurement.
{"formula": "MgTe", "space_group": "P6_3mc", "property": "the gap's shift by zero-point motion and by warming, and its slope", "method": {"name": "the gap with temperature, starting from the crystal as relaxed in r²SCAN+rVV10", "program": "VASP 6.6.1; our DFT code; the learned potential PET-OMAD; the learned potential PET-MAD", "settings": {"functional": "r2SCAN"}, "run_in": "r²SCAN", "in_general": "Second-order perturbation theory (Allen, Heine and Cardona, non-adiabatic) shifts the ground state's band edges by PBEsol's or r²SCAN's harmonic phonons, corrected for long polar waves. Thermal expansion comes from a learned potential, which relaxes the crystal itself, and its effect from the ground state's method. Anharmonicity, spin–orbit coupling and excitons are omitted. PBE's zero-point shifts mostly lie within 25% of measured ones (Miglio and others, 2020), and slopes are usually too gentle. A run that names no functional takes r²SCAN where the tool allows that for the crystal, and otherwise PBEsol. In our tests on 15 crystals, r²SCAN's zero-point shifts were 40% over measured ones at the median. PBEsol's shifts are ABINIT's or Quantum ESPRESSO 7.5's, with our own pseudopotentials. r²SCAN's are VASP's, from displaced supercells. Our scripts join the sums and work out α, the expansion, supercells' force constants and, outside ABINIT, the longest waves."}, "structure": {"cell": {"a": 4.559, "c": 7.426}, "sites": [["Mg", "2b", "1/3", "2/3", 0], ["Te", "2b", "1/3", "2/3", 0.3762]], "relaxed_in": "r²SCAN+rVV10", "starting_structure": "a measured one from the Crystallography Open Database"}, "values": {"zero-point_shift_of_the_gap_with_r²SCAN's_phonons_in_meV": null, "shift_of_the_gap_at_300_K_from_the_static_crystal's_with_r²SCAN's_phonons_in_meV": null, "change_of_the_gap_with_temperature_near_300_K_with_r²SCAN's_phonons_in_meV/K": null, "change_of_the_gap_with_temperature_near_300_K_at_a_fixed_lattice_with_r²SCAN's_phonons_in_meV/K": -0.887, "zero-point_shift_of_the_gap_at_a_fixed_lattice_with_r²SCAN's_phonons_in_meV": -112, "shift_of_the_gap_at_300_K_at_a_fixed_lattice_with_r²SCAN's_phonons_in_meV": -320, "band_gap_at_300_K_with_r²SCAN's_phonons_in_eV": null, "Fröhlich_coupling_α_of_the_more_strongly_coupled_carrier_with_r²SCAN's_phonons": 1.3}, "notes_on_the_results": {"notes": ["The gap with temperature, by the non-adiabatic theory of Allen, Heine and Cardona in VASP, with r²SCAN's electrons and harmonic phonons in the ground state's own cell. Between the ground state's band edges this calculation has a gap of 3.20 eV.", "At a fixed lattice, zero-point motion moves the valence edge (at Γ) by +67 meV and the conduction edge (at Γ) by −44, and so the gap by −112. At 300 K these are +173, −147 and −320 meV.", "For comparison, the long-range field of polar phonons alone would bind a hole by 47 meV (α = 1.3, with ⟨√m⟩² = 1.1 electron masses), and an electron by 20 meV (α = 0.54, with ⟨√m⟩² = 0.19 electron masses). That is Fröhlich's αħω, with ε∞ = 5.0, ε₀ = 7.2 and a mean polar phonon of 36 meV. The Born charges and ε∞ are by perturbation theory in our DFT code, with r²SCAN.", "The phonons' mean energy is 20 meV. The atoms' root mean square displacements along one axis at 0 and 300 K are, in pm: Mg 6.4 and 14.2; Te 4.4 and 13.1.", "The thermal expansion is by the quasi-harmonic approximation to first order, in the learned potential PET-OMAD, on a structure that the potential relaxed and DFT didn't. Put on the ground state's own cell, it changes the volume by +0.45% at 0 K and +0.48% at 300 K, by which temperature it has changed a by +0.20% and c by +0.08%. In r²SCAN+rVV10 that moves the gap by −24 and −28 meV, with a slope of −0.062 meV/K near 300 K. A second learned potential, PET-MAD, gives its own expansion, likewise of a structure that it relaxed, by which the gap in r²SCAN+rVV10 moves by −26 and −57 meV, with a slope of −0.175 meV/K. The two potentials differ too much for either to be trusted.", "At a fixed lattice, the gap changes by −0.887 meV/K near 300 K. With the expansion's −24 and −28 meV, its shifts at 0 and 300 K would be −135 and −347 meV, with a slope of −0.950 meV/K, but those totals count as no value.", "The phonons were calculated in one supercell, of 72 atoms and with one wave vector for its electrons, and interpolated to a mesh of 26×26×16, with a correction for longer polar waves. Halving that mesh moves the shifts at 0 and 300 K by 8 and 5 meV, and the slope by 0.07 meV/K. The sum's broadening, of 20 meV, makes the polar phonons' part of the slope a tenth or two too steep. The interpolation has the atoms' dipoles but not their quadrupoles, which overstates the piezoelectric coupling to sound, and can steepen the gap's fall by a few hundredths of a meV/K. Spin–orbit coupling is left out, which with Te can change an edge and its shift."]}, "run_times": {"this_calculation": ["Our DFT code, r²SCAN single point (4 atoms, 75 k-points): 3 s on 4 vCPUs (AMD EPYC).", "Our DFT code, r²SCAN DFPT permittivity and Born charges with their ground state (4 atoms, 75 k-points, 600-point k-mesh for the field's response in a reduced basis): 2.5 min on 4 vCPUs (Intel Xeon).", "The learned potential PET-OMAD, relaxation, and quasi-harmonic phonons in supercells (4-atom unit cell): 53 s on 4 vCPUs (Intel Xeon).", "Our DFT code, r²SCAN+rVV10 single point, 7 runs (4 atoms, 320 k-points): 8 to 10 s each on 4 vCPUs (Intel Xeon), summing to 61 s.", "Our DFT code, r²SCAN+rVV10 single point with band energies, 7 runs (4 atoms, 75 k-points, bands at 39 k-points): 9 to 12 s each on 4 vCPUs (Intel Xeon), summing to 71 s.", "The learned potential PET-MAD, relaxation, and quasi-harmonic phonons in supercells (4-atom unit cell): 75 s on 4 vCPUs (Intel Xeon)."]}}